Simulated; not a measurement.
{"property": "adsorption energy", "adsorbate": "AlMe3", "adsorbate_name": "trimethylaluminium", "adsorbate_formula": "C3H9Al", "surface": "bare β-Ga₂O₃(010)", "series": ["Adsorption of the methylaluminium chlorides on bare β-Ga₂O₃(010), changing the number of Cl", "Adsorption of compounds of Al on bare β-Ga₂O₃(010), changing the ligands", "Adsorption of AlMe3 on bare oxides, changing the oxide", "Adsorption of AlMe3 on β-Ga₂O₃(010), changing how the surface is ended"], "definition": "The energy of the slab with one adsorbate, less those of the relaxed clean slab and the free adsorbate, so that a negative one means binding. It has no zero-point, thermal or spin–orbit term.", "method": "Plane-wave PAW DFT, with a dipole correction and Gaussian smearing of 0.01 eV, extrapolated to none. r²SCAN+rVV10 relaxed the slabs at a cutoff of 570 eV with the Γ point. rev-vdW-DF2, RPBE-D3, HSE06-D3 and ωB97M-V are self-consistent single points on those structures, at 510 eV (570 for ωB97M-V). D3 is the dftd3 library's, with zero damping for RPBE and Becke–Johnson damping for HSE06. The free adsorbate is in a box, at Γ, relaxed from a conformer that the learned potential OrbMol chose. The DFT code's cutoffs are the middle of a smooth edge, and its single points have its search for lower electronic states. The slab's runs have no spin, and that with the adsorbate was tested for a magnetic state.", "slab": "The slab was cut from the bulk crystal, with 6 planes, of which the lowest 2 are held. Its back is bare and relaxed. Its cell has 48 Ga and 72 O, and one adsorbate on one side, which is 0.73 per nm².", "search": "The learned potential PET-MAD with D3 and another learned potential proposed poses from 240 starts and 48 further moves. DFT took a few steps in 12 trials, and went on to relax 4. The search was for the whole molecule, and didn't look for its reactions, whose products may lie much lower. Starts were put in contact, so a barrier may lie between the gas and a structure here.", "known_errors": "Against 25 measured energies of small molecules on bare MgO, TiO₂ and ZnO, r²SCAN+rVV10 passed our check. It missed them by 0.12 eV on average (20% of their mean), always binding too strongly, and changes between like cases by 0.08 eV (23%). The other methods' errors in the energies were 9% in rev-vdW-DF2, 17% in RPBE-D3, 24% in HSE06-D3 and 19% in ωB97M-V. None of those adsorbates had Al, so this case counts as unchecked. In 76 adsorptions of molecules on silicon and, less often, its oxide and nitride, mostly weak ones, the mean differences from our values corrected to CCSD(T) were 8% (0.05 eV) for r²SCAN+rVV10, 10% for rev-vdW-DF2, 12% for ωB97M-V, 15% for RPBE-D3 and 17% for HSE06-D3. In 70 random cases, two searches that were at least as thorough as this one differed by over 0.05 eV in five (by up to 1.2 eV, or about 50%), and in a sixth only one of them found a minimum with the molecule whole. So a lower structure is missed in a few per cent or more. In 25 cases, 1.3 to 2 times the area moved the energy by 0.02 eV on average (1%), and 0.19 at most. In 27 cases on nine crystalline faces, a slab half as thick again moved it by 0.01 eV on average (1%) and 0.08 at most, but on rutile TiO₂(110) the thickness moved it by up to 0.3 eV (12%).", "notes": ["The energies count from a single molecule, but its vapour can be largely dimers or larger clusters, from which it would bind less strongly.", "The energies here count from a higher, metastable form."], "doubts": ["Some of these results are doubtful; see the notes after them."], "adsorption_energy_eV": {"r²SCAN+rVV10": -2.72, "rev-vdW-DF2": -2.31, "RPBE-D3": -2.09, "HSE06-D3": -2.7, "ωB97M-V": -2.73}, "agreement": "The 5 functionals agree on the sign. They span 0.64 eV, or 24% of r²SCAN+rVV10's value.", "the_same_from_half_of_Al2Me6_eV": {"r²SCAN+rVV10": -2.16, "rev-vdW-DF2": -1.87, "RPBE-D3": -1.68, "HSE06-D3": -2.18, "ωB97M-V": -2.24}, "lower_product_from_another_start": {"about": "So in r²SCAN+rVV10 the whole adsorbate is at best metastable. The barrier to this wasn't calculated and may be high, and other products may lie lower.", "binding": "It is split into C2H6Al (bonded to the surface's Ga and O) and CH3 (bonded to the surface's Ga). Within the adsorbate 1 Al–C bond opened. Within the slab 1 Ga–O bond opened and 1 Ga–O bond formed.", "energy_from_the_same_zero_eV": {"r²SCAN+rVV10": -4.84, "rev-vdW-DF2": -4.38, "RPBE-D3": -4.09, "HSE06-D3": -4.85, "ωB97M-V": -4.86}}, "in_r²SCAN+rVV10": {"geometry": {"about": "A bond here is a distance within 0.4 Å of the sum of two covalent radii, or 0.3 Å with H.", "binding": "Its Al is bonded to 1 O of the surface; 1 of its C is bonded to 1 Ga of the surface.", "bonds_to_the_surface": {"adsorbate Al (which had bonds to 3 C) to surface O (which had bonds to 2 Ga)": {"ang": [1.76], "bond_index_ICOBI": [0.57]}, "adsorbate C (which had bonds to 1 Al and 3 H) to surface Ga (which had bonds to 4 O)": {"ang": [2.02], "bond_index_ICOBI": [0.72]}}, "height_of_its_lowest_Al_over_the_outermost_O_ang": 1.69, "its_most_changed_bonds_free_and_adsorbed_ang": {"Al–C": [[1.953, 2.431], [1.953, 1.963], [1.953, 1.943]], "C–H": [[1.095, 1.107], [1.095, 1.088], [1.092, 1.097], [1.092, 1.095]]}, "angles_free_and_adsorbed_deg": {"at its bonded Al": [[120.0, 120.0, 120.0], [95.6, 113.3, 118.0]]}, "largest_move_in_the_slab_but_for_H_ang": {"Ga": 0.29}, "shortest_distance_to_its_periodic_images_ang": 7.08}, "parts_of_the_energy_eV": {"straining_the_slab": 1.2, "straining_the_adsorbate": 2.48, "joining_the_two_in_those_shapes": -6.4}, "rVV10's_term_within_the_whole_eV": -0.42, "bader_charges_e": {"net_on_the_adsorbate's_atoms": 0.41, "at_its_closest_bonds_before_and_after": {"adsorbate Al (which had bonds to 3 C)": [2.35, 2.43], "surface O (which had bonds to 2 Ga)": [-1.23, -1.49], "adsorbate C (which had bonds to 1 Al and 3 H)": [-0.75, -0.51], "surface Ga (which had bonds to 4 O)": [1.92, 1.82]}}, "dipole_of_the_free_adsorbate_debye": 0.0, "shift_of_the_vacuum_level_on_adsorption_eV": -0.26, "other_relaxed_structures": [{"binding": "Its Al is bonded to 1 O of the surface; 1 of its C is bonded to 1 Ga of the surface. Within the slab 1 Ga–O bond opened and 1 Ga–O bond formed.", "closest_bonds": ["adsorbate Al (which had bonds to 3 C) to surface O (which had bonds to 3 Ga), 1.82 Å", "adsorbate C (which had bonds to 1 Al and 3 H) to surface Ga (which had bonds to 3 O), 1.99 Å"], "energy_from_the_same_zero_eV": -2.58}], "structure": {"about": "In Å, from the slab's nearest atom, with z along the outward normal.", "cell_ang": [[11.595, 0.0, 0.0], [-2.913, 11.854, 0.0], [0.0, 0.0, 29.0]], "adsorbate": ["Al -0.16 -0.25 1.74", "C -1.48 -1.58 2.33", "H -1.34 -2.52 1.80", "H -2.53 -1.27 2.25", "H -1.32 -1.83 3.39", "C 1.38 0.08 2.88", "H 2.02 -0.80 2.94", "H 1.06 0.30 3.90", "H 2.01 0.90 2.52", "C -1.00 2.03 1.80", "H -0.33 2.53 2.50", "H -1.88 2.66 1.63", "H -1.48 1.17 2.31"], "nearest_atoms_of_the_slab": ["O 0.00 0.00 0.00", "Ga -0.25 1.99 -0.07", "O -3.19 4.20 0.10", "O -2.94 0.00 0.08", "Ga -2.97 -1.73 -0.30", "O 0.11 -3.85 0.04", "O -3.06 -3.58 0.02", "O 2.81 0.02 0.08", "Ga -1.50 -4.39 -0.32", "O -0.03 3.98 -0.07", "Ga -1.60 4.76 -0.29", "O -1.45 2.04 -1.54", "Ga -0.10 -0.98 -1.51", "Ga 2.87 -1.70 -0.33", "O -1.65 -1.95 -1.65", "Ga -3.00 1.06 -1.39"]}}, "orbital_levels_from_the_vacuum_eV": {"about": "A thin slab's edges differ from a thick crystal's, and may be those of either face. An empty level within 1.2 eV of the vacuum is left out.", "r²SCAN+rVV10": {"clean_slab_over_the_whole_zone": {"highest_filled": -6.41, "lowest_empty": -4.49}, "free_adsorbate": {"highest_filled": -6.51}, "with_the_adsorbate_on_the_mesh": {"highest_filled": -6.15, "lowest_empty": -4.18, "shares_of_those_on_the_adsorbate": [0.0, 0.02]}}, "HSE06": {"clean_slab_over_the_whole_zone": {"highest_filled": -7.19, "lowest_empty": -4.08}, "free_adsorbate": {"highest_filled": -7.15}, "with_the_adsorbate_on_the_mesh": {"highest_filled": -6.95, "lowest_empty": -3.8, "shares_of_those_on_the_adsorbate": [0.0, 0.02]}}}, "notes_on_the_results": {"doubts": ["It counts as whole, but has 1 Al–C bond stretched by over 18%, and so has gone part of the way to a reaction."]}, "runs_below": "They are those on the slab with its adsorbate, and any that ran out of memory. The references' had like inputs, and are left out with their warnings. The first steps were stopped after six on purpose, which the DFT code can call a failure.", "run_times": ["relaxations with a learned potential, and not DFT (133 atoms): 63 s on one shared H100.", "search for poses with the learned potential PET-MAD-S 1.6.0 and D3 (133 atoms): 1,853 s on 16 vCPUs (AMD EPYC).", "r²SCAN+rVV10 first steps from several poses in the DFT code, 4 runs (133 atoms): 191 to 473 s each on 8 vCPUs (AMD EPYC).", "r²SCAN+rVV10 relaxation, 4 runs (133 atoms): 52 to 349 s each on 8 vCPUs (AMD EPYC).", "r²SCAN+rVV10 single point, 3 runs (133 atoms): 180 to 354 s each on 8 vCPUs (AMD EPYC).", "rev-vdW-DF2 and RPBE single points, 2 runs (133 atoms): 52 to 76 s each on 8 vCPUs (AMD EPYC).", "HSE06 single point, 2 runs (133 atoms): 15 to 19 s each on one H200.", "ωB97M-V single point, 2 runs (133 atoms): 22 to 28 s each on one H200.", "run in the DFT code that needed more memory: 50 s on 8 vCPUs (AMD EPYC)."]}